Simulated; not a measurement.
{"formula": "CoPt3", "space_group": "P-6m2", "property": "relaxed structure and formation energy", "method": {"name": "r²SCAN", "program": "our DFT code", "known_error": "On magnetic metals in our tests, it missed measured formation enthalpies by 0.08 eV per atom and volumes by 2% on average. Its competing phases and elements may have used any of our builds. Put on one zero, their energies agreed within 0.13 meV per atom in nine of ten, but about one magnetic run in fifty ended in another state."}, "notes": ["A learned potential took the relaxation's first steps, and DFT finished it. No distortion of lower symmetry was looked for, except any that an order of spins or orbitals brings, so the crystal may be unstable against one.", "The values with spin–orbit coupling rest on a further run, with no atom moved and the spins started along c. All the others leave it out. In our tests on six compounds, our DFT code and VASP differed by 0.01 eV per atom on average in the coupling's effect on the formation energy.", "The hull is built from a list of measured and predicted phases of these elements, in the same method. Most of those were relaxed by a learned potential and then loosely by DFT, which in a few left the potential's cell as it was.", "In our tests the cohesive energies of 22 transition metals missed by 0.4 eV per atom on average, and a compound carries its elements' errors in proportion.", "The states at the Fermi level are averaged over about 0.1 eV.", "A label such as Pt1 counts that element's sites, in the structure's order.", "The formation energy is relative to ferromagnetic fcc Co (lower in r²SCAN than its usual form) and fcc Pt.", "r²SCAN puts the magnetic metals Cr, Fe and Co too low in energy beside many of their compounds, so one that has been made can seem unstable, most of all where that element is among its competing phases. In our tests, the formation energies of CoSb, Co₂P, Zr₂Co, HfCo₂, FeGe, FeSi and Cr₃Si lay about 0.1 to 0.2 eV per atom above measured ones, but those of Pt's alloys with Cr or Fe (CrPt₃, FePt, FePt₃ and Fe₃Pt) lay about as far below.", "r²SCAN can give a metal moments that are too large, or that the real one lacks, and can choose the wrong order."], "values": {"formation_energy_eV_per_atom": -0.057, "energy_above_hull_meV_per_atom": 77, "cohesive_energy_eV_per_atom": 5.5, "band_gap_eV": 0.0, "states_at_fermi_level_per_eV_per_atom": 0.99, "unenhanced_sommerfeld_coefficient_mJ_per_K2_per_mol_of_atoms": 2.33, "density_g_per_cm3": 18.47, "volume_Å3_per_atom": 14.48, "magnetic_order": "ferromagnetic", "kind_of_order_is_decided_in_this_method": true, "net_moment_μB_per_formula_unit": 3.22, "formation_energy_with_spin_orbit_eV_per_atom": -0.045, "band_gap_with_spin_orbit_eV": 0.0, "states_at_fermi_level_with_spin_orbit_per_eV_per_atom": 0.99, "dimensions_of_bonding": 3, "is_polar": false, "nearest_neighbours_Å": {"Co–Pt": 2.6, "Pt–Pt": 2.73}, "neighbours": {"Co": "6 Pt at 2.60 Å and 6 Co at 2.73 Å [anticuboctahedron]", "Pt1": "12 Pt (6 at 2.73 and 6 at 2.89 Å) [anticuboctahedron]", "Pt2": "3 Co at 2.60 Å and 9 Pt (6 at 2.73 and 3 at 2.89 Å) [anticuboctahedron]"}, "lowest_mixture_of_other_formulas": [{"formula": "Co2Pt7", "space_group": "Fmmm", "share_of_atoms": 0.75, "formation_energy_eV_per_atom": -0.123, "structure_is_by_analogy": true}, {"formula": "CoPt2", "space_group": "I4/mmm", "share_of_atoms": 0.25, "formation_energy_eV_per_atom": -0.152, "structure_is_from": "Alexandria"}], "energy_above_that_mixture_meV_per_atom": 73}, "measured": ["Measured on Co0.25Pt0.75 (Pm-3m): saturation moment per atom 0.61 μB.", "Measured on Co0.25Pt0.75 (Pm-3m): saturation moment per atom 0.7 μB.", "Measured on CoPt3 (Pm-3m): volume 14.06 Å³/atom (diffraction)."], "structure": {"cell": {"a": 2.728, "c": 8.988}, "sites": [["Co", "1a", 0, 0, 0], ["Pt", "1b", 0, 0, 0.5], ["Pt", "2h", "1/3", "2/3", 0.2299]], "relaxed_in": "r²SCAN", "before_relaxation": {"source": "a calculated one from the Alexandria database", "space_group": "P-6m2", "cell": {"a": 2.757, "c": 8.992}, "sites": [["Co", "1a", 0, 0, 0], ["Pt", "1b", 0, 0, 0.5], ["Pt", "2h", "1/3", "2/3", 0.2303]]}}, "notes_on_the_results": {"notes": ["The crystal lies 77 meV per atom above another structure of this formula, a measured one (COD 1524398) in space group Pm-3m. That structure has a formation energy of −0.134 eV per atom and 14.5 Å³ per atom, and is listed with 4 atoms in its primitive cell. On its own mesh of k-points, that structure's gap is zero in r²SCAN."]}, "run_times": {"relaxation_and_ground_state": ["The learned potential PET-OMat, first guess at the structure, which DFT may not use (4 atoms): 7 s on 4 vCPUs (AMD EPYC).", "Our DFT code, r²SCAN single point, 10 runs: from 11 s (4 atoms, 676 k-points, light settings) to 58 s (8 atoms, 392 k-points, spin-polarised, light settings) on 4 vCPUs (Intel Xeon), summing to 4.6 min.", "Our DFT code, r²SCAN single point, 4 runs (spin-polarised): from 14 s (16 atoms, 192 k-points, light settings) to 1.9 min (16 atoms, 1,152 k-points) on 16 vCPUs, summing to 4.3 min.", "Our DFT code, r²SCAN relaxation (4 atoms, 980 k-points, spin-polarised, 6 steps): 38 s on 4 vCPUs (Intel Xeon).", "Our DFT code, r²SCAN relaxation (4 atoms, 4,608 k-points, spin-polarised, 6 steps): 37 s on 16 vCPUs (Intel Xeon).", "Our DFT code, r²SCAN single point with band energies (4 atoms, 4,608 k-points, bands at 305 k-points, spin-polarised): 37 s on 16 vCPUs (Intel Xeon).", "Our DFT code, r²SCAN single point with density of states (4 atoms, 3,087 k-points, spin-polarised): 50 s on 4 vCPUs (Intel Xeon).", "Our DFT code, r²SCAN+SOC single point with density of states (4 atoms, 3,087 k-points): 77 s on 16 vCPUs (Intel Xeon).", "Together these used 2.2 vCPU-hours."]}}